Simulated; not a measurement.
{"formula": "AuS2Br", "space_group": "C222_1", "property": "spin–orbit splittings at the band edges", "method": {"name": "r²SCAN with spin–orbit coupling", "program": "dft", "known_error": "In our tests on 11 semiconductors with no atom heavier than tellurium, r²SCAN's split-off energies were typically 5% under the measured ones (in Carrier and Wei, arXiv:cond-mat/0403409), while its gaps are usually too narrow, and its spin splittings have had only one test against measurement (Sakano et al., arXiv:1205.3005)."}, "notes": ["The bands, and so the gap, were made self-consistent with spin–orbit coupling, with no atom moved.", "Coordinates of k are in the reciprocal axes of the conventional cell."], "caution": "The crystal's structure or ground state is in some doubt; see the notes after the results.", "values": {"r²SCAN_gap_without_the_coupling_eV": 1.06, "r²SCAN_gap_with_the_coupling_eV": 1.03, "valence_top_at": "Γ", "conduction_bottom_at": "near k = (0.01, 0, 0.01)", "valence_spin_splitting_meV": 0, "valence_spin_splitting_coefficient_α_eV_Å": 0.08, "conduction_spin_splitting_meV": 13, "conduction_spin_splitting_coefficient_α_eV_Å": 0.32}, "structure": {"cell": {"a": 8.433, "b": 11.731, "c": 4.182}, "sites": [["Au", "4a", 0.2175, 0, 0], ["S", "8c", 0.1118, 0.3836, 0.803], ["Br", "4b", 0, 0.1295, 0.25]], "relaxed_in": "r²SCAN+rVV10", "starting_structure": "a calculated one from the Alexandria database"}, "ground_state": {"method": "r²SCAN+rVV10", "program": "dft", "energy_above_hull_meV_per_atom": 23, "magnetic_order": "none"}, "notes_on_the_results": {"notes": ["Without the coupling, neither edge is a threefold level that lies clear of the other bands, so no split-off energy is given.", "Spins at the valence edge: the band's two branches lie within 1 meV of each other. Near Γ they part by 2αk, with a linear coefficient α of 0.08 eV Å along [0 0 1], under 0.05 along [1 0 0], and next to nothing at right angles to both. The spins turn the opposite way to k as k goes round the point, in Dresselhaus's pattern. Their component along any one axis makes up at most 87% of their squared length, with each direction of k weighted by its splitting squared. But the spin–orbit field that splits the branches keeps less to one axis than the spins do, since they follow it more fully along some axes than along others. The field's share, which is the largest α² over the sum of α² along α's three principal axes, is 84%, and counts as the overall share. Rashba's pattern makes up 0% of the spins' squared length, with the same weights.", "Spins at the conduction edge: the band's two branches lie 13 meV apart. The edge lies 0.022 Å⁻¹ from Γ, where time reversal makes them meet, and 2.4 meV lower than the band there. Near Γ they part by 2αk, with a linear coefficient α of 0.32 eV Å along [0 0 1], 0.22 along [0 1 0], and next to nothing at right angles to both. The spins point towards the point or away from it, in a radial pattern. Their component along any one axis makes up at most 69% of their squared length, with each direction of k weighted by its splitting squared. Rashba's pattern makes up 0% of the spins' squared length, with the same weights.", "The remaining notes are on the crystal's structure and ground state.", "In our tests on compounds of Rh, Ir, Pd, Pt or Au with oxygen or a halogen, so narrow a gap in r²SCAN+rVV10 was typically 45 to 65% narrower than HSE06's, which may itself be too wide."]}, "run_times": {"this_property": ["r²SCAN single point, 2 runs (8 atoms): 7 s (54 k-points) and 14 s (225 k-points) on 4 vCPUs (AMD EPYC).", "r²SCAN single point with band energies, 2 runs (8 atoms, 54 k-points): 6 s (bands at 12 k-points) and 15 s (bands at 76 k-points) on 4 vCPUs (AMD EPYC).", "r²SCAN+SOC single point with band energies (8 atoms, 54 k-points, with a search for the band edges over many further k-points): 22 s on 16 vCPUs (Intel Xeon).", "Together these used 8.7 vCPU-minutes."]}}